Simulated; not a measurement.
{"series": "Ions by the loss of O from RuO2Brₙ, in the gas", "what_changes": "the number of Br ligands, n", "about": "These values are gathered from the members' own records, and the series may have further members that aren't given here. A pair of members is compared in the methods that have both. The methods disagree on it if two put it in opposite orders, each by more than any stated margin, and it's otherwise too close to tell if one is within that margin. Signs are counted likewise. A percentage is null where the mean size is within the margin. Agreement between methods doesn't show that they're right.", "quantities": [{"quantity": "the threshold at 0 K of dissociative attachment, with the electron on what is lost, in eV", "methods_and_checks": ["A threshold is the least energy that an electron has to bring for the parts at rest, with no barrier or resonance calculated, and a negative one means that the step gives out energy. Single points in PySCF, in a triple-zeta basis with diffuse functions (quadruple zeta for CCSD(T)), on ωB97X-D3(BJ) structures, with a shared spin–orbit shift and, unless the value is vertical, zero-point energy. A member may never have been made. Each ion has the lowest form that any start reached. Other isomers weren't searched for, and may lie lower. Thresholds of attachment aren't checked against measurements."], "members": [{"member": "e⁻ + RuO2 → RuO + O⁻", "note": "ωB97M-V is 0.38 eV from CCSD(T) for this value, so the main value is unsure. CCSD(T) is unsure, since its triples move it by 0.91 eV for this value.", "ωB97M-V": 3.76, "PBE0-D3(BJ)": 3.59, "r²SCAN-D4": 3.67, "B2GP-PLYP-D3(BJ)": 4.2, "CCSD(T)": 4.13}, {"member": "e⁻ + RuO2Br → RuOBr + O⁻", "note": "The methods disagree on the spin of RuOBr: the doublet is lower in ωB97M-V, by up to 0.02 eV. The relaxed RuOBr is taken as the quartet in every method. ωB97M-V is 0.71 eV from CCSD(T) for this value, so the main value is unsure. Its own record has more doubts.", "ωB97M-V": 3.15, "PBE0-D3(BJ)": 3.36, "r²SCAN-D4": 3.86, "B2GP-PLYP-D3(BJ)": 4.08, "CCSD(T)": 3.86}, {"member": "e⁻ + RuO2Br2 → RuOBr2 + O⁻", "note": "The methods disagree on the spin of RuOBr2: the triplet is lower in r²SCAN-D4, by up to 0.03 eV. The relaxed RuOBr2 is taken as the singlet in every method. ωB97M-V is 0.62 eV from CCSD(T) for this value, so the main value is unsure. Its own record has more doubts.", "ωB97M-V": 2.05, "PBE0-D3(BJ)": 2.36, "r²SCAN-D4": 2.86, "B2GP-PLYP-D3(BJ)": 2.93, "CCSD(T)": 2.67}], "agreement": {"margin": 0.05, "all methods": {"on_each_member's_sign": {"agree": 3, "disagree": 0}, "on_each_pair's_order": {"agree": 2, "disagree": 1}}, "PBE0-D3(BJ) against ωB97M-V": {"on_each_member's_sign": {"agree": 3, "disagree": 0}, "on_each_pair's_order": {"agree": 3, "disagree": 0}, "mean_difference": 0.117, "mean_absolute_difference_as_percent_of_the_mean_size": 7.7, "mean_absolute_difference_in_changes_between_members_as_percent_of_their_mean_size": 28.1}, "r²SCAN-D4 against ωB97M-V": {"on_each_member's_sign": {"agree": 3, "disagree": 0}, "on_each_pair's_order": {"agree": 2, "disagree": 1}, "mean_difference": 0.477, "mean_absolute_difference_as_percent_of_the_mean_size": 18.0, "mean_absolute_difference_in_changes_between_members_as_percent_of_their_mean_size": 52.6}, "B2GP-PLYP-D3(BJ) against ωB97M-V": {"on_each_member's_sign": {"agree": 3, "disagree": 0}, "on_each_pair's_order": {"agree": 3, "disagree": 0}, "mean_difference": 0.75, "mean_absolute_difference_as_percent_of_the_mean_size": 25.1, "mean_absolute_difference_in_changes_between_members_as_percent_of_their_mean_size": 28.7}, "CCSD(T) against ωB97M-V": {"on_each_member's_sign": {"agree": 3, "disagree": 0}, "on_each_pair's_order": {"agree": 3, "disagree": 0}, "mean_difference": 0.567, "mean_absolute_difference_as_percent_of_the_mean_size": 19.0, "mean_absolute_difference_in_changes_between_members_as_percent_of_their_mean_size": 19.9}}}, {"quantity": "the threshold at 0 K of dissociative ionisation, in eV", "methods_and_checks": ["A threshold is the least energy that an electron has to bring for the parts at rest, with no barrier or resonance calculated, and a negative one means that the step gives out energy. Single points in PySCF, in a triple-zeta basis with diffuse functions (quadruple zeta for CCSD(T)), on ωB97X-D3(BJ) structures, with a shared spin–orbit shift and, unless the value is vertical, zero-point energy. A member may never have been made. Each ion has the lowest form that any start reached. Other isomers weren't searched for, and may lie lower. The check that follows covers only the members that are marked as within it. On 16 measured thresholds of dissociative ionisation (of halomethanes, three hydrides and three carbonyls), ωB97M-V is off by a mean of 0.25 eV (2.1%), which passes the limit of 3% that was set beforehand, as do its trends."], "members": [{"member": "e⁻ + RuO2 → RuO⁺ + O + 2 e⁻", "note": "The methods disagree on the spin of RuO⁺: the quartet is lower in PBE0-D3(BJ) and r²SCAN-D4, by up to 0.39 eV. The relaxed RuO⁺ is taken as the doublet in every method. ωB97M-V is 0.50 eV from CCSD(T) for this value, so the main value is unsure. Its own record has more doubts.", "ωB97M-V": 13.56, "PBE0-D3(BJ)": 13.77, "r²SCAN-D4": 14.3, "B2GP-PLYP-D3(BJ)": 14.01, "CCSD(T)": 14.05}, {"member": "e⁻ + RuO2Br → RuOBr⁺ + O + 2 e⁻", "note": "The methods disagree on the spin of RuOBr⁺: the quintet is lower in r²SCAN-D4, by up to 0.07 eV. The relaxed RuOBr⁺ is taken as the singlet in every method. ωB97M-V is 0.49 eV from CCSD(T) for this value, so the main value is unsure. Its own record has more doubts.", "ωB97M-V": 13.61, "PBE0-D3(BJ)": 13.87, "r²SCAN-D4": 14.58, "B2GP-PLYP-D3(BJ)": 14.15, "CCSD(T)": 14.1}, {"member": "e⁻ + RuO2Br2 → RuOBr2⁺ + O + 2 e⁻", "note": "In the reference determinant of B2GP-PLYP-D3(BJ), RuOBr2⁺ is a mixture of spins (⟨S²⟩ is 0.93, against 0.75 for a pure doublet), which makes B2GP-PLYP-D3(BJ) less sure.", "ωB97M-V": 13.14, "PBE0-D3(BJ)": 13.07, "r²SCAN-D4": 13.41, "B2GP-PLYP-D3(BJ)": 13.7, "CCSD(T)": 13.42}], "agreement": {"margin": 0.05, "all methods": {"on_each_member's_sign": {"agree": 3, "disagree": 0}, "on_each_pair's_order": {"agree": 2, "disagree": 0, "too_close_to_tell": 1}}, "PBE0-D3(BJ) against ωB97M-V": {"on_each_member's_sign": {"agree": 3, "disagree": 0}, "on_each_pair's_order": {"agree": 2, "disagree": 0, "too_close_to_tell": 1}, "mean_difference": 0.133, "mean_absolute_difference_as_percent_of_the_mean_size": 1.3, "mean_absolute_difference_in_changes_between_members_as_percent_of_their_mean_size": 70.2}, "r²SCAN-D4 against ωB97M-V": {"on_each_member's_sign": {"agree": 3, "disagree": 0}, "on_each_pair's_order": {"agree": 2, "disagree": 0, "too_close_to_tell": 1}, "mean_difference": 0.66, "mean_absolute_difference_as_percent_of_the_mean_size": 4.9, "mean_absolute_difference_in_changes_between_members_as_percent_of_their_mean_size": 148.9}, "B2GP-PLYP-D3(BJ) against ωB97M-V": {"on_each_member's_sign": {"agree": 3, "disagree": 0}, "on_each_pair's_order": {"agree": 2, "disagree": 0, "too_close_to_tell": 1}, "mean_difference": 0.517, "mean_absolute_difference_as_percent_of_the_mean_size": 3.8, "mean_absolute_difference_in_changes_between_members_as_percent_of_their_mean_size": 23.4}, "CCSD(T) against ωB97M-V": {"on_each_member's_sign": {"agree": 3, "disagree": 0}, "on_each_pair's_order": {"agree": 2, "disagree": 0, "too_close_to_tell": 1}, "mean_difference": 0.42, "mean_absolute_difference_as_percent_of_the_mean_size": 3.1, "mean_absolute_difference_in_changes_between_members_as_percent_of_their_mean_size": 44.7}}}, {"quantity": "the threshold at 0 K of dissociative attachment, with the electron on what remains, in eV", "methods_and_checks": ["A threshold is the least energy that an electron has to bring for the parts at rest, with no barrier or resonance calculated, and a negative one means that the step gives out energy. Single points in PySCF, in a triple-zeta basis with diffuse functions (quadruple zeta for CCSD(T)), on ωB97X-D3(BJ) structures, with a shared spin–orbit shift and, unless the value is vertical, zero-point energy. A member may never have been made. Each ion has the lowest form that any start reached. Other isomers weren't searched for, and may lie lower. Thresholds of attachment aren't checked against measurements."], "members": [{"member": "e⁻ + RuO2 → RuO⁻ + O", "note": "CCSD(T) is unsure, since its triples move it by 0.88 eV for this value. In the reference determinant of B2GP-PLYP-D3(BJ), RuO⁻ is a mixture of spins (⟨S²⟩ is 4.10, against 3.75 for a pure quartet), which makes B2GP-PLYP-D3(BJ) less sure.", "ωB97M-V": 3.91, "PBE0-D3(BJ)": 3.78, "r²SCAN-D4": 3.9, "B2GP-PLYP-D3(BJ)": 4.4, "CCSD(T)": 4.08}, {"member": "e⁻ + RuO2Br → RuOBr⁻ + O", "note": "ωB97M-V is 0.65 eV from CCSD(T) for this value, so the main value is unsure. CCSD(T) is unsure, since its triples move it by 1.27 eV for this value.", "ωB97M-V": 2.05, "PBE0-D3(BJ)": 2.24, "r²SCAN-D4": 2.96, "B2GP-PLYP-D3(BJ)": 3.04, "CCSD(T)": 2.7}, {"member": "e⁻ + RuO2Br2 → RuOBr2⁻ + O", "note": "ωB97M-V is 0.69 eV from CCSD(T) for this value, so the main value is unsure. CCSD(T) is unsure, since its triples move it by 1.09 eV for this value.", "ωB97M-V": 0.34, "PBE0-D3(BJ)": 0.73, "r²SCAN-D4": 1.53, "B2GP-PLYP-D3(BJ)": 1.51, "CCSD(T)": 1.03}], "agreement": {"margin": 0.05, "all methods": {"on_each_member's_sign": {"agree": 3, "disagree": 0}, "on_each_pair's_order": {"agree": 3, "disagree": 0}}, "PBE0-D3(BJ) against ωB97M-V": {"on_each_member's_sign": {"agree": 3, "disagree": 0}, "on_each_pair's_order": {"agree": 3, "disagree": 0}, "mean_difference": 0.15, "mean_absolute_difference_as_percent_of_the_mean_size": 11.3, "mean_absolute_difference_in_changes_between_members_as_percent_of_their_mean_size": 14.6}, "r²SCAN-D4 against ωB97M-V": {"on_each_member's_sign": {"agree": 3, "disagree": 0}, "on_each_pair's_order": {"agree": 3, "disagree": 0}, "mean_difference": 0.697, "mean_absolute_difference_as_percent_of_the_mean_size": 33.5, "mean_absolute_difference_in_changes_between_members_as_percent_of_their_mean_size": 33.6}, "B2GP-PLYP-D3(BJ) against ωB97M-V": {"on_each_member's_sign": {"agree": 3, "disagree": 0}, "on_each_pair's_order": {"agree": 3, "disagree": 0}, "mean_difference": 0.883, "mean_absolute_difference_as_percent_of_the_mean_size": 42.1, "mean_absolute_difference_in_changes_between_members_as_percent_of_their_mean_size": 19.0}, "CCSD(T) against ωB97M-V": {"on_each_member's_sign": {"agree": 3, "disagree": 0}, "on_each_pair's_order": {"agree": 3, "disagree": 0}, "mean_difference": 0.503, "mean_absolute_difference_as_percent_of_the_mean_size": 24.0, "mean_absolute_difference_in_changes_between_members_as_percent_of_their_mean_size": 14.6}}}]}